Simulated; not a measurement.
{"material": "amorphous Si₄₀Al₃₁Hf₂₉ oxynitride with 13% N", "nominal_atomic_percent": {"Al": 11.35, "Hf": 10.61, "N": 8.24, "O": 55.16, "Si": 14.64}, "how_its_cells_were_made": "The learned potential PET-MAD-S 1.6 cooled 6 melts of about 100 atoms (starting temperature 4000 to 4500 K) at 88 to 98 K/ps, with its pressure corrected to DFT's, to 45% of their starting temperature, and then to 300 K in a few ps. VASP, in r²SCAN+rVV10 without spin, then relaxed each glass's atoms and volume at 0 K. Springs kept the hot anions from pairing. So fast a quench leaves more disorder than a real glass has, and the composition may really crystallise or unmix.", "cell": "Number 4 of 6. One cell's values scatter about the glass's.", "atoms_in_the_cell": {"Al": 10, "Hf": 11, "N": 8, "O": 55, "Si": 15}, "structure": {"method": "A learned potential's quench, last relaxed in r²SCAN+rVV10 by our DFT code.", "cubic_cell_side_angstrom": 10.797, "positions_angstrom": {"Al": [[2.36, 3.08, 6.44], [5.07, 7.75, 5.42], [3.5, 1.03, 0.21], [5.19, 3.89, 10.5], [3.46, 1.38, 3.53], [8.29, 7.16, 4.35], [3.2, 5.97, 6.96], [1.55, 4.55, 3.64], [8.06, 1.7, 3.94], [7.22, 8.17, 10.05]], "Hf": [[2.07, 7.7, 4.4], [10.7, 0.77, 10.55], [5.33, 9.57, 8.3], [1.91, 8.21, 8.27], [6.06, 0.23, 5.55], [8.87, 6.67, 1.18], [5.75, 7.06, 2.54], [5.1, 3.72, 4.96], [3.38, 8.51, 0.49], [6.36, 5.8, 7.83], [9.44, 9.84, 3.52]], "N": [[1.4, 4.09, 1.89], [4.08, 10.31, 1.05], [8.02, 2.99, 2.6], [0.19, 10.11, 1.66], [2.31, 7.48, 6.42], [8.47, 5.67, 7.69], [6.69, 9.91, 9.88], [8.4, 1.4, 10.73]], "O": [[3.58, 2.14, 1.87], [3.25, 2.37, 7.78], [4.88, 6.57, 6.71], [3.77, 4.36, 0.56], [7.63, 5.81, 2.61], [6.51, 2.17, 4.91], [3.72, 2.17, 5.08], [5.76, 4.5, 3.28], [1.81, 1.12, 10.7], [5.5, 4.58, 8.97], [6.35, 7.67, 8.62], [6.8, 4.54, 6.14], [5.91, 9.0, 2.67], [8.71, 7.14, 9.9], [3.54, 4.47, 6.11], [7.26, 9.86, 6.93], [9.44, 3.48, 6.29], [8.9, 0.69, 2.44], [5.54, 0.93, 7.48], [2.02, 0.5, 3.41], [1.25, 4.21, 7.4], [8.8, 8.07, 2.85], [9.65, 4.89, 0.95], [6.56, 7.29, 4.6], [6.54, 4.25, 0.75], [3.31, 4.2, 3.41], [8.94, 8.59, 5.24], [1.05, 3.45, 4.92], [0.59, 9.29, 4.11], [6.42, 0.54, 1.47], [3.92, 0.1, 9.13], [10.35, 2.49, 0.99], [9.74, 1.68, 4.54], [0.75, 4.28, 10.03], [6.96, 7.46, 0.81], [4.76, 2.16, 10.02], [0.83, 1.65, 6.42], [7.7, 10.76, 4.43], [3.77, 8.43, 9.11], [9.36, 8.3, 7.75], [4.89, 0.3, 3.63], [4.05, 7.31, 4.06], [0.2, 6.49, 8.6], [10.02, 9.63, 10.18], [4.3, 7.01, 1.24], [1.1, 6.16, 3.98], [4.91, 9.36, 6.15], [1.55, 8.56, 10.42], [10.65, 7.44, 1.07], [2.6, 5.97, 8.68], [2.39, 8.72, 2.44], [8.97, 5.71, 4.98], [1.34, 10.01, 7.68], [10.58, 1.18, 8.67], [9.81, 10.59, 6.57]], "Si": [[3.06, 3.74, 1.82], [7.16, 0.35, 0.04], [1.2, 5.09, 8.71], [0.16, 8.88, 0.47], [8.49, 4.81, 6.21], [10.57, 2.61, 5.52], [5.29, 10.38, 2.19], [0.19, 4.03, 0.75], [9.39, 6.83, 8.43], [4.36, 1.52, 8.48], [0.29, 0.4, 7.39], [8.78, 9.35, 6.67], [8.79, 2.02, 1.46], [1.41, 9.98, 2.8], [7.04, 4.29, 2.27]]}}, "density": {"method": "The volume that VASP's r²SCAN+rVV10 gave after the learned potential's quench.", "known_error": "It was 4% from the measured density (root mean square) in 45 oxide glasses and dense films.", "g_per_cm3": 4.81}, "thermal_conductivity": {"method": "Calculated by the harmonic theory of Allen and Feldman, in r²SCAN+rVV10 without spin, by our plane-wave PAW DFT code. That relaxed the cell's atoms again at its volume, to 0.003 eV/Å, and found its force constants by perturbation theory, at 500 eV and Γ. They were interpolated to 4×4×4 wavevectors, with the long-ranged forces of the Born charges. A mode's diffusivity sums its couplings to the others by the heat flux, and we gave that sum's delta function a Gaussian's standard deviation of 1.4 meV, which is four spacings of the lower half of the modes. The modes have Bose–Einstein statistics, and the structure is frozen at every temperature. Anharmonicity, the long free paths of sound waves, any electrons' heat and a film's interfaces are left out.", "known_error": "It usually reads low, and it failed its check on films. For about 55 bulk oxide glasses at room temperature, it gave a median 0.8 of the measured value, and 0.65 to 1.1 for eight in ten. About a quarter of those were measured as diffusivities, which we multiplied by our own heat capacities. For 19 oxide and nitride films the median was 0.8 too, but that range was 0.5 to 1.6, and it predicted the changes between one laboratory's films no better than assuming none. In–Zn and In–Ga–Zn oxides read 0.45 to 0.75, and no oxide of Hf or Zr could be checked. Other temperatures are nearly unchecked, and the cold values can be much lower still, as Si₃N₄'s was at 100 K.", "at_300_k_w_per_m_k": 0.795, "along_x_y_and_z_at_300_k_w_per_m_k": [0.766, 0.764, 0.855], "by_temperature_w_per_m_k": {"100 K": 0.388, "150 K": 0.544, "200 K": 0.655, "250 K": 0.735, "300 K": 0.795, "400 K": 0.874, "500 K": 0.922, "600 K": 0.952}}, "dielectric_response": {"method": "Perturbation theory in r²SCAN+rVV10 by our DFT code, on a shifted 2×2×2 mesh, with the ions' part from the harmonic modes at Γ. One soft mode can dominate that part in a cell.", "known_error": "These weren't themselves checked against measurements. In 356 oxide cells both constants were a median 2% above those of a method in VASP, whose static constant erred by about 25% against measured oxides. That one was 1.6 to 1.8 times too high for five of nine films with much La or Zr, and only 0.4 to 0.6 of the four highest measured constants, those of Nb₂O₅, SrTa₂O₆, LaLuO₃ and a bismuth borate.", "electronic_dielectric_constant": 3.19, "static_dielectric_constant": 9.84, "mean_born_charges_e": {"Al": 2.83, "Hf": 4.53, "N": -2.28, "O": -1.99, "Si": 3.29}}, "run_times": ["r²SCAN+rVV10 relaxation, perturbation theory with a field and Allen–Feldman sums in our DFT code (99 atoms): 542 s on 16 vCPUs (AMD EPYC)."]}